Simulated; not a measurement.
{"formula": "PdZrTe3", "space_group": "P2_1/m", "property": "relaxed structure and formation energy", "method": {"name": "r²SCAN+rVV10", "program": "dft", "known_error": "On layered crystals in our tests, it missed measured formation enthalpies by 0.08 eV per atom and volumes by 1.9% on average. Its competing phases and elements may have used any of our builds. Put on one zero, their energies agreed within 0.13 meV per atom in nine of ten, but about one magnetic run in fifty ended in another state."}, "notes": ["A learned potential took the relaxation's first steps, and DFT finished it. No distortion of lower symmetry was looked for, except any that an order of spins or orbitals brings, so the crystal may be unstable against one.", "The values with spin–orbit coupling rest on a further run, with no atom moved. All the others leave it out.", "The hull is built from a list of measured and predicted phases of these elements, in the same method. Most of those were relaxed by a learned potential and then loosely by DFT, which in a few left the potential's cell as it was.", "In our tests the cohesive energies of 22 transition metals missed by 0.4 eV per atom on average, and a compound carries its elements' errors in proportion.", "The states at the Fermi level are averaged over about 0.1 eV.", "A label such as Te1 counts that element's sites, in the structure's order.", "The formation energy is relative to fcc Pd (ferromagnetic in r²SCAN+rVV10, unlike the real metal; the moments lower that metal by about 10 meV per Pd atom), ω-Zr (lower in r²SCAN+rVV10 than its usual form) and trigonal Te.", "Our list of phases has no other structure of this formula, so none was compared."], "structure": {"cell": {"a": 6.364, "b": 3.946, "c": 10.952, "beta": 94.31}, "sites": [["Pd", "2e", 0.0068, 0.25, 0.0913], ["Zr", "2e", 0.9679, 0.25, 0.6943], ["Te", "2e", 0.2696, 0.25, 0.9028], ["Te", "2e", 0.3395, 0.25, 0.2589], ["Te", "2e", 0.7808, 0.25, 0.4316]], "relaxed_in": "r²SCAN+rVV10", "before_relaxation": {"source": "a calculated one from the Alexandria database", "space_group": "P2_1/m", "cell": {"a": 6.528, "b": 3.936, "c": 11.161, "beta": 95.21}, "sites": [["Pd", "2e", 0.0232, 0.25, 0.0956], ["Zr", "2e", 0.9498, 0.25, 0.696], ["Te", "2e", 0.2544, 0.25, 0.9004], ["Te", "2e", 0.3554, 0.25, 0.264], ["Te", "2e", 0.8022, 0.25, 0.429]]}}, "values": {"formation_energy_eV_per_atom": -0.697, "energy_above_hull_meV_per_atom": 87, "cohesive_energy_eV_per_atom": 4.28, "band_gap_eV": 0.0, "states_at_fermi_level_per_eV_per_atom": 0.62, "unenhanced_sommerfeld_coefficient_mJ_per_K2_per_mol_of_atoms": 1.45, "density_g_per_cm3": 7.03, "volume_Å3_per_atom": 27.42, "magnetic_order": "none", "formation_energy_with_spin_orbit_eV_per_atom": -0.695, "band_gap_with_spin_orbit_eV": 0.0, "states_at_fermi_level_with_spin_orbit_per_eV_per_atom": 0.62, "dimensions_of_bonding": 2, "is_polar": false, "nearest_neighbours_Å": {"Pd–Te": 2.65, "Zr–Te": 2.85}, "neighbours": {"Pd": "4 Te (2 at 2.65, 1 at 2.70 and 1 at 2.75 Å), 2 Pd at 2.81 Å and 2 Zr at 3.06 Å [PdTe₄ tetrahedron, angles 91 to 118°]", "Zr": "6 Te at 2.85 to 3.03 Å and 2 Pd at 3.06 Å [ZrTe₆ octahedron, angles 75 to 106°]", "Te1": "3 Pd (2 at 2.65 and 1 at 2.75 Å) and 1 Zr at 2.87 Å", "Te2": "1 Pd at 2.70 Å, 2 Zr at 2.85 Å and 1 Te at 3.27 Å", "Te3": "3 Zr (2 at 2.95 and 1 at 3.03 Å) and 1 Te at 3.27 Å"}, "shortest_distances_of_other_pairs_Å": {"Zr–Zr": 3.95}, "lowest_mixture_of_other_formulas": [{"formula": "ZrTe2", "space_group": "P-3m1", "share_of_atoms": 0.6, "formation_energy_eV_per_atom": -1.057, "structure_is_from": "the Materials Project"}, {"formula": "Pd3Te2", "space_group": "R32", "share_of_atoms": 0.25, "formation_energy_eV_per_atom": -0.389, "structure_is_from": "OQMD"}, {"formula": "PdTe2", "space_group": "P-3m1", "share_of_atoms": 0.15, "formation_energy_eV_per_atom": -0.349, "structure_is_from": "the Materials Project"}], "energy_above_that_mixture_meV_per_atom": 87}, "notes_on_the_results": {"notes": ["Through its 4 Te, Pd shares edges with 2 Pd and 2 Zr, and corners with 2 Pd (Pd–Te–Pd 96°) and 1 Zr. Through its 6 Te, Zr shares edges with 2 Pd and 4 Zr, and a corner with 1 Pd.", "The strongest bonds, judged by their lengths, form layers, and the shortest contact between those is Te–Te at 3.27 Å.", "No lower state came from starting with parallel or opposed spins."]}, "run_times": {"relaxation_and_ground_state": ["The learned potential PET-MAD, first guess at the structure, which DFT may not use (10 atoms): 16 s on 4 vCPUs (AMD EPYC).", "r²SCAN+rVV10 single point, 2 runs (10 atoms): 14 s (36 k-points, spin-polarised) and 15 s (120 k-points, light settings) on 4 vCPUs (AMD EPYC).", "r²SCAN+rVV10 single point, 11 runs (light settings): from 7 s (10 atoms, 140 k-points) to 29 s (20 atoms, 72 k-points, spin-polarised) on 16 vCPUs (AMD EPYC), summing to 2.6 min.", "r²SCAN+rVV10 relaxation, 2 runs (10 atoms): 29 s (144 k-points, 11 steps) and 31 s (324 k-points, 6 steps) on 16 vCPUs (AMD EPYC).", "r²SCAN+rVV10 single point with band energies (10 atoms, 168 k-points, bands at 244 k-points): 16 s on 16 vCPUs (AMD EPYC).", "r²SCAN+rVV10 single point with density of states (10 atoms, 72 k-points, 576-point k-mesh for the density of states): 12 s on 16 vCPUs (AMD EPYC).", "r²SCAN+rVV10+SOC single point with density of states (10 atoms, 72 k-points, 576-point k-mesh for the density of states): 44 s on 16 vCPUs (AMD EPYC).", "Together these used 81 vCPU-minutes."]}}